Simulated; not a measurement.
{"formula": "LaAgAl", "space_group": "Pnma", "property": "vacancy", "of": {"defect": "Ag vacancy", "ends_as": "Al on Ag's site beside a vacancy of Al", "charge": 0}, "method": {"name": "r²SCAN supercell, relaxed in a fixed cell", "program": "dft", "known_error": "In 25 pure metals the vacancy's energy was 0.3 eV from the measured one on average and up to 1.1 eV off; no alloy or metallic compound was checked, and of magnetic compounds only two oxides, whose O vacancies were 0.3 and 0.9 eV too high."}, "notes": ["It is in a supercell of 48 atoms that repeats every 10.9 Å.", "In the compound the chemical potential of Ag is at most its element's, and wherever it is lower, the vacancy costs less by as much."], "caution": "The crystal's structure or ground state is in some doubt; see the notes after the results.", "values": {"formation_energy_with_its_atom_put_in_its_element_eV": 0.88, "the_same_with_no_atom_moved_eV": 1.7, "element_as": "fcc Ag (space group Fm-3m)", "change_of_net_moment_muB": 0.0}, "structure": {"cell": {"a": 7.851, "b": 4.798, "c": 7.585}, "sites": [["La", "4c", 0.0141, 0.25, 0.1895], ["Ag", "4c", 0.3202, 0.25, 0.915], ["Al", "4c", 0.182, 0.25, 0.591]], "relaxed_in": "r²SCAN", "starting_structure": "a calculated one from the Alexandria database"}, "ground_state": {"method": "r²SCAN", "program": "dft", "energy_above_hull_meV_per_atom": 38, "magnetic_order": "none"}, "notes_on_the_results": {"notes": ["Relaxing moves the nearest atoms: 4 Al by 0.03 to 2.68 Å inwards; 3 La by 0.02 Å outwards on average. One Al atom moves into the empty site and leaves its own, so the defect is an antisite beside a vacancy of Al. The distances that shorten by 0.4 Å or more, to under 3.6 Å, are 1 Al–La from 4.73 to 3.24 Å, 1 Al–La from 6.05 to 3.32 Å and 3 Al–Al from 4.61 to 2.75 Å.", "A learned potential (PET-OMat) gave DFT its first guess. It also pushed the atoms around this vacancy to look for other minima, and the lowest that it reached in that way led DFT to the form that counts. Such a search can miss a still lower one. Also relaxed: the same site from its first guess, 0.64 eV higher (its largest move is Al's 0.22 Å). That comparison is only on the relaxation's coarser k-points.", "The remaining notes are on the crystal's structure and ground state.", "The crystal lies 38 meV per atom above another structure of this formula, one built by analogy with a form of LaAuAl, in space group Imm2."]}, "run_times": {"this_property": ["The learned potential PET-OMat, relaxations of a supercell with a vacancy (47 atoms, 1 defect position): 36 s on 16 vCPUs (AMD EPYC).", "r²SCAN relaxation in a fixed cell, 3 runs (16 k-points): from 26 s (47 atoms, 4 steps) to 45 s (47 atoms, 5 steps) on 16 vCPUs (AMD EPYC), summing to 98 s.", "r²SCAN single point, 7 runs: from 18 s (12 atoms, 512 k-points) to 3.4 min (47 atoms, 16 k-points, spin-polarised) on 16 vCPUs, summing to 13 min.", "r²SCAN single point (12 atoms, 64 k-points): 21 s on 4 vCPUs (Intel Xeon).", "Together these used 4.2 vCPU-hours.", "Its runs, timed or not, include those on the perfect crystal, but not any shared ones behind its element's energy."]}}